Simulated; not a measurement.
{"formula": "CsTlSiS3", "space_group": "P-1", "property": "effective masses", "method": {"name": "r²SCAN+rVV10 without spin–orbit coupling or phonons, as the bare bands' conductivity masses, averaged over each edge's carriers at 300 K", "program": "The DFT code and BoltzTraP2 26.3.1", "known_error": "In our tests against HSE06 with spin–orbit coupling, r²SCAN's mean masses were 8% off for the electrons of 12 semiconductors and 13% off for the holes of nine, which were mostly too light."}, "notes": ["A carrier's mass is the harmonic mean over directions.", "The distance to the next band is the least at one k-point, among the states within 0.1 eV of the edge.", "Spin–orbit coupling on its heavy atoms can change the masses markedly.", "Coordinates of k are in the reciprocal axes of the conventional cell.", "The remaining notes are on the crystal's structure and ground state.", "The gap in r²SCAN+rVV10 is typically 20 to 30% too narrow, by our tests."], "structure": {"cell": {"a": 6.912, "b": 7.27, "c": 8.476, "alpha": 85.14, "beta": 65.83, "gamma": 66.13}, "sites": [["Cs", "2i", 0.0999, 0.084, 0.1763], ["Tl", "2i", 0.2891, 0.3114, 0.6167], ["Si", "2i", 0.4352, 0.452, 0.1836], ["S", "2i", 0.2585, 0.5097, 0.0097], ["S", "2i", 0.2501, 0.6654, 0.3992], ["S", "2i", 0.4724, 0.8449, 0.7498]], "relaxed_in": "r²SCAN+rVV10", "starting_structure": "a calculated one from the Open Quantum Materials Database"}, "values": {"electron_mass_mₑ": 1.2, "electron_masses_by_direction_mₑ": {"at 13° from the normal to the ac plane": 0.69, "at 14° from [111]": 1.5, "at 8° from [10−1]": 2.3}, "electron_density_of_states_mass_mₑ": 1.8, "effective_density_of_conduction_states_at_300_K_per_cm3": 6.1e+19, "conduction_bottom_at": "near k = (0, 0, 0.4)", "distance_to_the_next_conduction_band_eV": 0.79, "hole_mass_mₑ": 1.4, "hole_masses_by_direction_mₑ": {"at 9° from a": 0.81, "at 11° from the normal to the ab plane": 1.8, "normal to the ac plane": 2.4}, "hole_density_of_states_mass_mₑ": 1.4, "effective_density_of_valence_states_at_300_K_per_cm3": 4.2e+19, "valence_top_at": "zone-boundary point k = (0.5, 0.5, 0)", "distance_to_the_next_valence_band_eV": 0.25}, "ground_state": {"method": "r²SCAN+rVV10", "program": "dft", "energy_above_hull_meV_per_atom": 0, "magnetic_order": "none"}, "run_times": {"this_property": ["r²SCAN+rVV10 single point with band energies, 5 runs (12 atoms, 36 k-points): from 10 s (bands at 265 k-points) to 19 s (bands at 320 k-points) on 16 vCPUs, summing to 78 s.", "r²SCAN+rVV10 single point with band energies (12 atoms, 36 k-points, bands at 1 k-point): 13 s on 4 vCPUs (Intel Xeon).", "BoltzTraP2, band interpolation and Boltzmann transport (12 atoms, 4 bands, 612 irreducible k-points): 9 s on 4 vCPUs (AMD EPYC).", "Together these used 22 vCPU-minutes."]}}